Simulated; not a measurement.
{"formula": "BaCu2SnS4", "space_group": "P3_121", "property": "core-level binding energy in X-ray photoemission", "of": {"line": "Cu 2p3/2"}, "method": {"name": "HSE06 without the valence electrons' spin–orbit coupling, with a core electron taken out of one atom in a supercell of 72 atoms, and the valence electrons relaxed (ΔSCF)", "program": "dft", "known_error": "In our tests without moments, this calculation in HSE06 put 15 measured lines of elements past Ti too low by 0.4 to 2.8 eV, so only differences between one element's crystals should be set against measurements."}, "notes": ["The hole leaves the supercell charged. The DFT code adds 0.20 eV for its periodic images, with the electrons' permittivity of 7.6 to 8.0 that it gives in r²SCAN.", "Counted from the valence band's top, an energy tells as much of that top as of the atom's charge, and a spectrum that is counted from the Fermi level would lie higher.", "The energies are the calculation's own, with no measured line to set their scale. In the supercell, the DFT code's search for a lower state of the electrons was off. Satellites, vibrations and surfaces are left out.", "The remaining notes are on the crystal's structure and ground state.", "r²SCAN puts Cu's and Ag's filled d levels too high, so such a compound's gap is typically 0.6 to 1.1 eV too narrow, and can close."], "structure": {"cell": {"a": 6.389, "c": 15.718}, "sites": [["Ba", "3a", 0.4261, 0, "1/3"], ["Cu", "6c", 0.0635, 0.4321, 0.4214], ["Sn", "3b", 0.2945, 0, "5/6"], ["S", "6c", 0.0601, 0.5582, 0.0469], ["S", "6c", 0.1124, 0.7653, 0.502]], "relaxed_in": "r²SCAN", "starting_structure": "a calculated one from the Materials Project"}, "values": {"binding_energy_from_the_valence_band_top_eV": 929.48, "counted_from": "the valence band's top"}, "ground_state": {"method": "r²SCAN", "program": "dft", "energy_above_hull_meV_per_atom": 0, "magnetic_order": "none"}, "notes_on_the_results": {"notes": ["The same calculation in plain r²SCAN gives 935.43 eV. Part of that difference is the core's own, and alike in all of the element's crystals."]}, "run_times": {"this_property": ["HSE06 single point (24 atoms, 24 k-points): 68 s on 16 vCPUs (AMD EPYC).", "r²SCAN DFPT permittivity and Born charges with their ground state (24 atoms, 72 k-points, further k-points of its own for the field's response): 3.0 min on 16 vCPUs (AMD EPYC).", "pydefect, image-charge correction: 2 s on 4 vCPUs (AMD EPYC).", "HSE06 ΔSCF core-level binding energy from a ground state and a spin-polarised core-hole run (72 atoms, 2×2×2 k-mesh): 2.0 h on 32 vCPUs (Intel Xeon).", "r²SCAN single point (24 atoms, 24 k-points): 18 s on 4 vCPUs (AMD EPYC).", "r²SCAN ΔSCF core-level binding energy from a ground state and a spin-polarised core-hole run (72 atoms, 2×2×2 k-mesh): 4.8 min on 16 vCPUs (AMD EPYC).", "Together these used 68 vCPU-hours."]}}